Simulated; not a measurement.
{"formula": "PtS2", "space_group": "R-3m", "property": "band gap under pressure", "method": {"name": "r²SCAN+rVV10, from cells of slightly less and more volume with the shape and atoms relaxed, at 0 K", "program": "dft", "known_error": "In our tests of r²SCAN on nine mostly stiff crystals without moments, the gap's dE/d ln V was on average 1.0 eV from the measured one and its dE/dP 7 meV per GPa, though a soft crystal's error per GPa can be many times that."}, "notes": ["Its molecules, chains or layers are only weakly bound to one another, so the modulus, and any slope per GPa, is rough.", "The slopes leave out spin–orbit coupling, which can change them.", "The remaining notes are on the crystal's structure and ground state.", "The gap in r²SCAN+rVV10 is typically 20 to 30% too narrow, by our tests."], "caution": "Some of these results are doubtful; see the notes after them.", "structure": {"cell": {"a": 3.523, "c": 18.561}, "sites": [["Pt", "3a", 0, 0, 0], ["S", "6c", 0, 0, 0.4005]], "relaxed_in": "r²SCAN+rVV10", "starting_structure": "a calculated one from the Alexandria database"}, "values": {"gap_slope_with_pressure_meV_per_GPa": null, "gap_slope_with_log_volume_eV": null, "least_direct_gap_slope_with_log_volume_eV": 3.17, "hydrostatic_bulk_modulus_GPa": 22.6}, "ground_state": {"method": "r²SCAN+rVV10", "program": "dft", "energy_above_hull_meV_per_atom": 38, "band_gap_eV": 1.49, "band_gap_with_spin_orbit_eV": 1.52, "magnetic_order": "none"}, "notes_on_the_results": {"notes": ["With 2% less and more volume (steps of 0.02 in ln V), and the shape and atoms relaxed, the pressure changes by +0.53 and −0.38 GPa, which is a bulk modulus of 22.6 GPa. Each 1% of volume changes a by 0.07% and c by 0.86%.", "The r²SCAN+rVV10 gap changes by −77 meV when squeezed and by +67 meV when stretched. Those make no single slope. The squeezed side alone gives a dE/d ln V of 3.84 eV and the stretched side 3.35, and neither counts as a result.", "The least direct gap changes by −67 meV when squeezed and by +60 meV when stretched, so its dE/d ln V is 3.17 eV and its dE/dP is −140.4 meV per GPa.", "In this method a strain lowers the structure's energy, so it is mechanically unstable, and these results are for it with its symmetry kept.", "The remaining notes are on the crystal's structure and ground state.", "The crystal lies 38 meV per atom above another structure of this formula, a measured one (COD 1541044) in space group P-3m1."]}, "run_times": {"this_property": ["r²SCAN+rVV10 relaxation in a fixed cell, 5 runs (3 atoms, 578 k-points): from 6 s (1 step) to 10 s (3 steps) on 4 vCPUs (AMD EPYC), summing to 41 s.", "r²SCAN+rVV10 single point with band energies, 3 runs (3 atoms, 196 k-points, bands at 40 k-points): 5 to 6 s each on 4 vCPUs (AMD EPYC), summing to 16 s.", "Together these used 3.8 vCPU-minutes."]}}